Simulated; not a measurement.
{"formula": "Rb2RhNp3O12", "space_group": "P-1", "property": "effective masses", "method": {"name": "r²SCAN without spin–orbit coupling or phonons, as the bare bands' conductivity masses, averaged over each edge's carriers at 300 K", "program": "The DFT code and BoltzTraP2 26.3.1"}, "notes": ["A carrier's mass is the harmonic mean over directions.", "The distance to the next band is the least at one k-point, among the states within 0.1 eV of the edge.", "A density-of-states mass is that of one band with both spins which would hold as many carriers.", "The moments are held in their order, which a real crystal may have lost at 300 K. Another order, even of nearly the same energy, can halve or double a heavy mass.", "Values are capped at 50 mₑ. A heavier mass is only rough, and the interpolation's noise can make it far too light.", "In reality an actinide's 5f bands are much changed by spin–orbit coupling and by correlation, which are left out, so the figures for any edge that is made of them are only a rough guide.", "Coordinates of k are in the reciprocal axes of the conventional cell.", "The remaining notes are on the crystal's structure and ground state.", "A partly filled 5f shell has several states in r²SCAN, and a calculation can end in one that is up to 0.1 eV per atom above the lowest, with another gap and another ranking of the magnetic orders. An order of the 5f electrons can distort a crystal far more here than it really does: in our tests it strained a cubic one by 3.5%.", "The ground state's moments on neptunium are the spins alone, without the orbital moments that spin–orbit coupling brings. The real moments on neptunium, and their order, may be quite different, or they may vanish.", "r²SCAN puts the filled 5f levels of neptunium too high and the empty ones too low, so the real gap may be much wider than r²SCAN's, as it was by 1.5 to 2 eV in our tests of three dioxides.", "With spin–orbit coupling a gap in r²SCAN is usually too narrow, so it needn't be nearer the real one than the gap without.", "The magnetic orders were compared without spin–orbit coupling, which is strong on Rh, and can change which is lowest.", "r²SCAN can choose the wrong magnetic order, or give one to a crystal that really has none."], "caution": "Some of these results are doubtful; see the notes after them.", "structure": {"cell": {"a": 7.431, "b": 7.435, "c": 7.448, "alpha": 63.24, "beta": 63.24, "gamma": 63.45}, "sites": [["Rb", "2i", 0.383, 0.3497, 0.3645], ["Rh", "1a", 0, 0, 0], ["Np", "1b", 0, 0, 0.5], ["Np", "1c", 0, 0.5, 0], ["Np", "1d", 0.5, 0, 0], ["O", "2i", 0.0561, 0.6962, 0.0667], ["O", "2i", 0.0586, 0.6947, 0.6569], ["O", "2i", 0.0753, 0.0476, 0.702], ["O", "2i", 0.3059, 0.3406, 0.9378], ["O", "2i", 0.3071, 0.9301, 0.9508], ["O", "2i", 0.3347, 0.9437, 0.3124]], "relaxed_in": "r²SCAN", "starting_structure": "a calculated one from the Alexandria database"}, "values": {"electron_mass_mₑ": 3.2, "electron_masses_by_direction_mₑ": {"at 14° from [01−1]": 1.2, "at 18° from b": 7.8, "normal to the bc plane": "over 50"}, "electron_density_of_states_mass_mₑ": 3.8, "effective_density_of_conduction_states_at_300_K_per_cm3": 1.9e+20, "conduction_bottom_at": "zone-boundary point k = (0.5, 0, 0.5)", "distance_to_the_next_conduction_band_of_its_spin_eV": 1.13, "distance_to_the_conduction_bottom_of_the_other_spin_eV": 1.14, "hole_mass_mₑ": 3.2, "hole_masses_by_direction_mₑ": {"at 3° from [10−1]": 1.3, "along [1−11]": 12, "at 5° from b": 15}, "hole_density_of_states_mass_mₑ": 3.1, "effective_density_of_valence_states_at_300_K_per_cm3": 1.4e+20, "valence_top_at": "Γ", "distance_to_the_next_valence_band_of_its_spin_eV": 0.03, "distance_to_the_valence_top_of_the_other_spin_eV": 0.1}, "ground_state": {"method": "r²SCAN", "program": "dft", "energy_above_hull_meV_per_atom": 67, "magnetic_order": "ferrimagnetic"}, "notes_on_the_results": {"notes": ["Spin–orbit coupling, which is left out, takes much of r²SCAN's gap, so the real masses may be far from these, and even several times lighter.", "Electrons, whose edge lies at the zone-boundary point k = (0.5, 0, 0.5): 1.23 mₑ at 14° from [01−1], 7.84 at 18° from b and 180 normal to the bc plane, with a harmonic mean of 3.16. Their density-of-states mass, that of one band with both spins which would hold as many carriers as all their valleys do, is 3.81 mₑ. At the edge's own wavevector, the next band of its spin lies 1.22 eV higher. Among the states within 0.1 eV of the edge, that vertical distance falls to about 1.13 eV. The other spin's edge lies about 1.14 eV higher.", "HSE06 puts the valence top at zone-boundary point k = (0.5, 0.5, 0.5), so the holes' masses may differ from these.", "The gap of these bands, 0.16 eV, is well under HSE06's, 1.42, but HSE06 can overstate the gaps of such compounds, so either may be the nearer.", "The real crystal may be a metal, without these band edges.", "The remaining notes are on the crystal's structure and ground state.", "The crystal's relaxation began in space group R-3m with 18 atoms in the primitive cell, and didn't keep that symmetry.", "Against the structure on which the magnetic orders were first compared, the lowest one's relaxation shifts atoms by up to 0.15 Å."], "on_the_method": {"known_error": "We have no test on magnets or on bands as narrow as its electrons' and holes', whose masses depend strongly on the functional, and whose real carriers often hop as small polarons."}}, "run_times": {"this_property": ["r²SCAN single point with band energies, 5 runs (18 atoms, 336 k-points, spin-polarised): from 4.4 min (bands at 106 k-points) to 5.5 min (bands at 320 k-points) on 16 vCPUs (Intel Xeon), summing to 24 min.", "BoltzTraP2, band interpolation and Boltzmann transport (18 atoms, 8 bands, 636 irreducible k-points): 15 s on 4 vCPUs (AMD EPYC).", "Together these used 6.5 vCPU-hours."]}}